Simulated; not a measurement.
{"series": "Core levels of the products of the adsorption of the methylsilanes on bare Pt(111)", "what_changes": "the number of methyl groups", "about": "These values are gathered from the members' own records, and the series may have further members that aren't given here. A pair of members is compared in the methods that have both. The methods disagree on it if two put it in opposite orders, each by more than any stated margin, and it's otherwise too close to tell if one is within that margin. Signs are counted likewise. A percentage is null where the mean size is within the margin. Agreement between methods doesn't show that they're right.", "quantities": [{"quantity": "Si 2p3/2 binding energy from the Fermi level, in eV", "methods_and_checks": ["Plane-wave PAW DFT in VASP 6.6.1, as the difference of total energies with and without a core hole, corrected on a surface for the hole's periodic images. Each functional takes the same structure, which r²SCAN+rVV10 in our DFT code relaxed, mostly from a learned potential's proposal. Each element's binding energies are tied to one measured line, so the functionals' agreement on their size shows little, and it's their changes between members that test them. The runs have a frozen core, and on our test molecules r²SCAN's 2p shifts of Al, Si, P and S were on average 6 to 7% larger than all-electron PySCF's, by up to 0.6 eV, and some metals' were off by as large a share or more. A small shift whose initial- and final-state parts nearly cancel can be off by a larger one. A member with unlike atoms of an element gives the sort that its note names. Unless the quantity names an element, that atom can be of another element from one member to the next, as the one that binds comes first. Outside metals each face has its own zero, its vacuum level, so a change of binding energy between faces includes that of their potentials, and spectra wouldn't show it as it stands. Members can differ in their site and coverage, and their own records have the known errors."], "members": [{"member": "SiH4", "note": "2p3/2 of Si in SiH, bonded to H, and to 3 Pt of the surface; its sort is unchecked against measurements", "r²SCAN": 99.67, "RPBE": 99.7, "PBEsol": 99.78}, {"member": "SiHMe3", "note": "2p3/2 of Si in C3H9Si, bonded to 3 C, and to Pt of the surface; its sort is unchecked against measurements", "r²SCAN": 99.12, "RPBE": 99.19, "PBEsol": 99.17}], "agreement": {"margin": 0.1, "all methods": {"on_each_member's_sign": {"agree": 2, "disagree": 0}, "on_each_pair's_order": {"agree": 1, "disagree": 0}}, "RPBE against r²SCAN": {"on_each_member's_sign": {"agree": 2, "disagree": 0}, "on_each_pair's_order": {"agree": 1, "disagree": 0}, "mean_difference": 0.05, "mean_absolute_difference_as_percent_of_the_mean_size": 0.1, "mean_absolute_difference_in_changes_between_members_as_percent_of_their_mean_size": 7.3}, "PBEsol against r²SCAN": {"on_each_member's_sign": {"agree": 2, "disagree": 0}, "on_each_pair's_order": {"agree": 1, "disagree": 0}, "mean_difference": 0.08, "mean_absolute_difference_as_percent_of_the_mean_size": 0.1, "mean_absolute_difference_in_changes_between_members_as_percent_of_their_mean_size": 10.9}}}, {"quantity": "shift of the named atom's line from the free molecule's, in eV", "methods_and_checks": ["Plane-wave PAW DFT in VASP 6.6.1, as the difference of total energies with and without a core hole, corrected on a surface for the hole's periodic images. Each functional takes the same structure, which r²SCAN+rVV10 in our DFT code relaxed, mostly from a learned potential's proposal. Each element's binding energies are tied to one measured line, so the functionals' agreement on their size shows little, and it's their changes between members that test them. The runs have a frozen core, and on our test molecules r²SCAN's 2p shifts of Al, Si, P and S were on average 6 to 7% larger than all-electron PySCF's, by up to 0.6 eV, and some metals' were off by as large a share or more. A small shift whose initial- and final-state parts nearly cancel can be off by a larger one. A member with unlike atoms of an element gives the sort that its note names. Unless the quantity names an element, that atom can be of another element from one member to the next, as the one that binds comes first. Outside metals each face has its own zero, its vacuum level, so a change of binding energy between faces includes that of their potentials, and spectra wouldn't show it as it stands. Members can differ in their site and coverage, and their own records have the known errors."], "members": [{"member": "SiH4", "note": "2p3/2 of Si in SiH, bonded to H, and to 3 Pt of the surface; counted from free SiH4's Si bonded to 4 H; its sort is unchecked against measurements", "r²SCAN": -1.64, "RPBE": -1.87, "PBEsol": -1.48}, {"member": "SiHMe3", "note": "2p3/2 of Si in C3H9Si, bonded to 3 C, and to Pt of the surface; counted from free SiHMe3's Si bonded to H and 3 C; its sort is unchecked against measurements", "r²SCAN": -1.06, "RPBE": -1.2, "PBEsol": -0.99}], "agreement": {"margin": 0.1, "all methods": {"on_each_member's_sign": {"agree": 2, "disagree": 0}, "on_each_pair's_order": {"agree": 1, "disagree": 0}}, "RPBE against r²SCAN": {"on_each_member's_sign": {"agree": 2, "disagree": 0}, "on_each_pair's_order": {"agree": 1, "disagree": 0}, "mean_difference": -0.185, "mean_absolute_difference_as_percent_of_the_mean_size": 13.7, "mean_absolute_difference_in_changes_between_members_as_percent_of_their_mean_size": 15.5}, "PBEsol against r²SCAN": {"on_each_member's_sign": {"agree": 2, "disagree": 0}, "on_each_pair's_order": {"agree": 1, "disagree": 0}, "mean_difference": 0.115, "mean_absolute_difference_as_percent_of_the_mean_size": 8.5, "mean_absolute_difference_in_changes_between_members_as_percent_of_their_mean_size": 15.5}}}, {"quantity": "shift from the substrate's own line, of a surface atom that the species has changed, in eV", "methods_and_checks": ["Plane-wave PAW DFT in VASP 6.6.1, as the difference of total energies with and without a core hole, corrected on a surface for the hole's periodic images. Each functional takes the same structure, which r²SCAN+rVV10 in our DFT code relaxed, mostly from a learned potential's proposal. Each element's binding energies are tied to one measured line, so the functionals' agreement on their size shows little, and it's their changes between members that test them. The runs have a frozen core, and on our test molecules r²SCAN's 2p shifts of Al, Si, P and S were on average 6 to 7% larger than all-electron PySCF's, by up to 0.6 eV, and some metals' were off by as large a share or more. A small shift whose initial- and final-state parts nearly cancel can be off by a larger one. A member with unlike atoms of an element gives the sort that its note names. Unless the quantity names an element, that atom can be of another element from one member to the next, as the one that binds comes first. Outside metals each face has its own zero, its vacuum level, so a change of binding energy between faces includes that of their potentials, and spectra wouldn't show it as it stands. Members can differ in their site and coverage, and their own records have the known errors."], "members": [{"member": "SiH4", "note": "4f7/2 of surface Pt bonded to 9 Pt, and to Si of the species; its sort is unchecked against measurements", "r²SCAN": 0.43, "RPBE": 0.36, "PBEsol": 0.32}, {"member": "SiHMe3", "note": "4f7/2 of surface Pt bonded to H and 9 Pt, and to Si of the species; its sort is unchecked against measurements", "r²SCAN": 0.5, "RPBE": 0.42, "PBEsol": 0.37}], "agreement": {"margin": 0.1, "all methods": {"on_each_member's_sign": {"agree": 2, "disagree": 0}, "on_each_pair's_order": {"agree": 0, "disagree": 0, "too_close_to_tell": 1}}, "RPBE against r²SCAN": {"on_each_member's_sign": {"agree": 2, "disagree": 0}, "on_each_pair's_order": {"agree": 0, "disagree": 0, "too_close_to_tell": 1}, "mean_difference": -0.075, "mean_absolute_difference_as_percent_of_the_mean_size": 16.1, "mean_absolute_difference_in_changes_between_members_as_percent_of_their_mean_size": null}, "PBEsol against r²SCAN": {"on_each_member's_sign": {"agree": 2, "disagree": 0}, "on_each_pair's_order": {"agree": 0, "disagree": 0, "too_close_to_tell": 1}, "mean_difference": -0.12, "mean_absolute_difference_as_percent_of_the_mean_size": 25.8, "mean_absolute_difference_in_changes_between_members_as_percent_of_their_mean_size": null}}}]}